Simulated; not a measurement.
{"material": "Fm-3m HfN(100) on Pmmn TaNi₃(010)", "family": "joints between two conductors", "design": {"substrate": "TaNi3", "film": "HfN", "fit": 1}, "method": "One abrupt interface between two stoichiometric slabs in vacuum, at 0 K, with the film strained to the substrate. Indices are on the axes of each space group's standard setting. Each crystal was relaxed beforehand in r²SCAN+rVV10 in VASP. The learned potential PET-MAD ranked its faces and endings, and with D3 chose the arrangement, and but for magnetic metals and some other magnets set the film's thinning and inner displacements and each slab's far face, which DFT holds as they are. r²SCAN+rVV10 in our DFT code (PAW, 480 eV, dipole correction) relaxed up to 6 Å on each side of the interface, and the same atoms of each slab alone, for up to three pairs of endings. The values are those of the pair with the highest work of separation less the cost of its two cuts, which is the potential's less what the bare slabs gain in DFT.", "check_against_measurements": {"summary": "The works were compared with published values for 30 pairs. The 6 pairs of solid elements, whose values rest on estimated surface energies, were 0.27 J/m² off (root mean square), but the 24 of a metal on a carbide, nitride or boride, mostly measured as liquid drops and then raised by 28% (the median by which the solid metals' calculated surface energies exceed their liquids' measured surface tensions), were 1.3 J/m² too high on average, and their differences hardly beat predicting none (1.15 against 1.26 J/m²). The work functions of 41 faces, nearly all of elements, were 0.31 eV off, and 0.11 eV too low on average. Works between other compounds, and the distance, are unchecked. About a fifth of the library was added after this comparison: most of its magnets, ordered alloys and semimetals, every crystal of over 24 atoms, and those with Pr, Nd or a noble gas.", "properties": {"work of separation": {"bar": "missed, with an error in a change of 1.18 J/m², against a bar of 0.45 and 1.44 for predicting no change", "least_change_taken_as_resolved": "1.45 J/m²"}, "contact potential": {"bar": "missed, with an error in a change of 0.41 eV, against a bar of 0.30 and 0.82 for predicting no change", "least_change_taken_as_resolved": "0.45 eV"}}}, "warnings": ["Nothing tests whether the two crystals would react, or whether this interface could be grown. Other faces, endings or oxygen contents can give very different values."], "substrate": {"formula": "TaNi3", "space_group": "Pmmn", "lattice_lengths_A": [4.198, 5.043, 4.493], "face": "(010)", "cells_in_the_ending": 1, "outer_planes_before_relaxing": "Ni₂, TaNi at 1.3 Å, Ni₂ at 2.5 Å", "bare_work_function_eV": 4.76}, "film": {"formula": "HfN", "space_group": "Fm-3m", "lattice_lengths_A": [4.514, 4.514, 4.514], "face": "(100)", "cells_in_the_ending": 1, "outer_planes_before_relaxing": "HfN, HfN at 2.3 Å", "note": "The lattice lengths are the unstrained crystal's, and the bare levels the strained film's.", "bare_work_function_eV": 2.22}, "fit": "9 cells of HfN(100) on 5 of TaNi₃(010), with [01-1] along [201], in 94.3 Å² and 208 atoms; the film is strained by +4.9% and −2.0% in the plane and −0.2% along its normal", "values": {"work_of_separation_J_per_m2": 3.49, "shortest_distance_across_A": 1.94, "contact_potential_eV": -2.54}, "standard_errors": {}, "definitions": {"work_of_separation_J_per_m2": "The energy to part the interface into two relaxed slabs, with the film still strained.", "shortest_distance_across_A": "The shortest distance between an atom of the substrate and one of the film.", "contact_potential_eV": "The film's work function less the substrate's, on the bare faces that join."}, "search": ["the learned potential PET-MAD, with D3's dispersion, relaxed 30 placings of 3 pairs of endings, and has a work of separation of 3.36 J/m² for this one", "TaNi₃ ends, before relaxing and in one cell of its face, in Ni₂, TaNi at 1.3 Å, Ni₂ at 2.5 Å", "HfN ends, before relaxing and in one cell of its face, in HfN, HfN at 2.3 Å"], "other_endings": ["in the same DFT with TaNi₃ ending in Ni, TaNi at 1.3 Å, Ni₂ at 2.5 Å, which ranks 0.14 J/m² behind: contact potential −2.24 eV and work of separation 3.59 J/m² (its joined cell's furthest atom, of Ni, moved 2.39 Å; less sure, for a rearranged joined cell and a rearranged bare slab)", "in the same DFT with TaNi₃ ending in TaNi, Ni₂ at 1.3 Å, TaNi at 2.5 Å, which ranks 0.67 J/m² behind: contact potential −1.66 eV and work of separation 2.82 J/m² (its joined cell's furthest atom, of Ni, moved 0.78 Å)"], "bonding": "shortest distance across 1.94 Å (N–Ni, the film's atom first); contacts within 1.17 times their covalent radii and 0.7 Å of both atoms' shortest: N–Ni 8.5 per nm² at 1.94–2.06 Å, Hf–Ni 15.9 per nm² at 2.38–3.26 Å, Hf–Ta 2.1 per nm² at 3.21–3.24 Å", "structure": {"cell_A": [[-8.397, 4.493, 0.0], [-4.198, -8.986, 0.0], [0.0, 0.0, 38.4]], "symbols": "Ta Ni Ni Ni Ta Ni Ni Ni Ta Ni Ni Ni Ta Ni Ni Ni Ta Ni Ni Ni Ta Ni Ni Ni Ta Ni Ni Ni Ta Ni Ni Ni Ta Ni Ni Ni Ta Ni Ni Ni Ta Ni Ni Ni Ta Ni Ni Ni Ta Ni Ni Ni Ta Ni Ni Ni Ta Ni Ni Ni Ta Ni Ni Ni Ta Ni Ni Ni Ta Ni Ni Ni Ta Ni Ni Ni Ta Ni Ni Ni Ta Ni Ni Ni Ta Ni Ni Ni Ta Ni Ni Ni Ta Ni Ni Ni Ta Ni Ni Ni Hf N Hf N Hf N Hf N Hf N Hf N Hf N Hf N Hf N Hf N Hf N Hf N Hf N Hf N Hf N Hf N Hf N Hf N Hf N Hf N Hf N Hf N Hf N Hf N Hf N Hf N Hf N Hf N Hf N Hf N Hf N Hf N Hf N Hf N Hf N Hf N Hf N Hf N Hf N Hf N Hf N Hf N Hf N Hf N Hf N Hf N Hf N Hf N Hf N Hf N Hf N Hf N Hf N Hf N", "substrate_atoms": 100, "positions_from_the_learned_potential_A": [[-6.3, -0.64, 7.04], [-8.4, -3.73, 6.93], [-6.3, -2.94, 8.11], [-8.4, -1.55, 8.12], [-8.4, -3.81, 9.38], [-6.3, -0.81, 9.41], [-8.4, -1.53, 10.67], [-6.3, -2.95, 10.68], [-6.3, -0.68, 11.93], [-8.4, -3.68, 11.93], [-6.28, -2.97, 13.13], [-8.4, -1.52, 13.2], [-8.39, -3.83, 14.38], [-6.31, -0.87, 14.41], [-8.31, -1.65, 15.75], [-6.24, -3.06, 15.56], [-6.32, -0.58, 16.8], [-8.11, -3.99, 16.81], [-6.28, -2.88, 17.83], [-7.98, -0.85, 18.42], [-10.5, -5.13, 7.04], [-8.4, 0.77, 6.93], [-6.3, 1.55, 8.11], [-8.4, 2.94, 8.12], [-8.4, 0.68, 9.38], [-10.5, -5.3, 9.41], [-8.4, 2.96, 10.67], [-6.3, 1.54, 10.68], [-10.5, -5.17, 11.93], [-8.4, 0.81, 11.93], [-6.32, 1.55, 13.2], [-8.41, 2.98, 13.23], [-8.38, 0.7, 14.52], [-10.53, -5.24, 14.43], [-8.44, 3.08, 15.73], [-6.32, 1.69, 15.76], [-10.58, -4.97, 16.92], [-8.37, 1.14, 17.08], [-6.44, 1.9, 18.28], [-8.57, 3.34, 18.3], [-2.1, -0.64, 7.04], [-4.2, -3.73, 6.93], [-2.1, -2.94, 8.11], [-4.2, -1.55, 8.12], [-4.2, -3.81, 9.38], [-2.1, -0.81, 9.41], [-4.2, -1.53, 10.67], [-2.1, -2.95, 10.68], [-2.1, -0.68, 11.93], [-4.2, -3.68, 11.93], [-2.08, -2.96, 13.2], [-4.19, -1.57, 13.2], [-4.17, -3.86, 14.46], [-2.12, -0.81, 14.45], [-4.24, -1.62, 15.71], [-2.09, -2.97, 15.75], [-2.22, -0.77, 16.94], [-4.08, -3.82, 17.11], [-2.03, -2.98, 18.31], [-4.34, -1.61, 18.24], [-6.3, -5.13, 7.04], [-4.2, 0.77, 6.93], [-6.3, -7.43, 8.11], [-8.4, -6.05, 8.12], [-4.2, 0.68, 9.38], [-6.3, -5.3, 9.41], [-8.4, -6.03, 10.67], [-6.3, -7.45, 10.68], [-6.3, -5.17, 11.93], [-4.2, 0.81, 11.93], [-6.3, -7.46, 13.21], [-8.39, -6.03, 13.1], [-4.23, 0.63, 14.42], [-6.26, -5.35, 14.53], [-8.42, -6.08, 15.45], [-6.4, -7.46, 15.79], [-6.06, -5.42, 17.24], [-4.37, 0.66, 16.93], [-2.68, 1.24, 18.34], [-8.49, -6.15, 17.69], [-10.5, -0.64, 7.04], [-4.2, -8.22, 6.93], [-10.5, -2.94, 8.11], [-4.2, -6.05, 8.12], [-4.2, -8.3, 9.38], [-10.5, -0.81, 9.41], [-4.2, -6.03, 10.67], [-10.5, -2.95, 10.68], [-10.5, -0.68, 11.93], [-4.2, -8.17, 11.93], [-10.51, -2.94, 13.2], [-4.2, -6.03, 13.22], [-4.23, -8.24, 14.52], [-10.44, -0.79, 14.47], [-4.1, -6.02, 15.79], [-10.43, -2.9, 15.77], [-10.23, -0.65, 16.96], [-4.43, -8.08, 17.11], [-9.55, -2.88, 18.22], [-3.6, -6.18, 18.3], [-6.21, -4.93, 31.29], [-5.51, -7.17, 31.47], [-5.51, -7.17, 29.14], [-6.21, -4.93, 29.16], [-6.21, -4.93, 26.9], [-5.51, -7.17, 26.9], [-5.51, -7.17, 24.66], [-6.22, -4.93, 24.67], [-6.21, -4.89, 22.43], [-5.51, -7.17, 22.39], [-5.47, -7.08, 20.18], [-6.22, -4.91, 20.24], [-9.01, -3.43, 31.29], [-8.31, -5.68, 31.47], [-8.31, -5.67, 29.14], [-9.01, -3.43, 29.16], [-9.01, -3.43, 26.9], [-8.31, -5.67, 26.9], [-8.32, -5.68, 24.66], [-9.02, -3.43, 24.66], [-9.05, -3.45, 22.43], [-8.32, -5.68, 22.34], [-8.3, -5.63, 20.0], [-9.05, -3.47, 20.21], [-3.41, -6.42, 31.29], [-11.11, -4.18, 31.47], [-11.11, -4.18, 29.14], [-3.41, -6.42, 29.16], [-3.42, -6.42, 26.9], [-11.11, -4.18, 26.9], [-11.11, -4.19, 24.66], [-3.42, -6.43, 24.66], [-3.43, -6.41, 22.44], [-11.11, -4.19, 22.32], [-11.14, -4.19, 19.93], [-3.44, -6.42, 20.25], [-4.81, -1.93, 31.29], [-4.11, -4.18, 31.47], [-4.12, -4.18, 29.14], [-4.81, -1.93, 29.16], [-4.81, -1.93, 26.9], [-4.11, -4.18, 26.9], [-4.12, -4.17, 24.67], [-4.81, -1.93, 24.65], [-4.8, -1.92, 22.4], [-4.13, -4.16, 22.33], [-4.21, -4.04, 19.82], [-4.78, -1.89, 20.21], [-7.61, -0.43, 31.29], [-6.91, -2.68, 31.47], [-6.91, -2.68, 29.14], [-7.61, -0.43, 29.16], [-7.61, -0.43, 26.9], [-6.91, -2.68, 26.9], [-6.92, -2.68, 24.66], [-7.61, -0.44, 24.67], [-7.61, -0.45, 22.44], [-6.92, -2.68, 22.37], [-7.02, -2.68, 20.12], [-7.62, -0.49, 20.29], [-2.01, -3.43, 31.29], [-9.71, -1.18, 31.47], [-9.71, -1.18, 29.14], [-2.01, -3.43, 29.16], [-2.02, -3.43, 26.9], [-9.71, -1.18, 26.9], [-9.72, -1.19, 24.66], [-2.01, -3.43, 24.66], [-2.05, -3.43, 22.43], [-9.73, -1.19, 22.37], [-9.85, -1.14, 20.15], [-2.07, -3.45, 20.25], [-3.41, 1.06, 31.29], [-2.71, -1.18, 31.47], [-2.72, -1.18, 29.14], [-3.41, 1.06, 29.16], [-3.42, 1.07, 26.9], [-2.72, -1.18, 26.9], [-2.71, -1.18, 24.66], [-3.41, 1.06, 24.66], [-3.41, 1.06, 22.42], [-2.7, -1.18, 22.35], [-2.61, -1.1, 20.1], [-3.38, 1.06, 20.22], [-6.21, 2.56, 31.29], [-5.51, 0.32, 31.47], [-5.51, 0.32, 29.14], [-6.21, 2.56, 29.16], [-6.21, 2.56, 26.9], [-5.51, 0.32, 26.9], [-5.51, 0.31, 24.66], [-6.21, 2.55, 24.64], [-6.2, 2.53, 22.38], [-5.5, 0.3, 22.31], [-5.44, 0.25, 19.95], [-6.2, 2.51, 20.21], [-0.61, -0.43, 31.29], [-8.31, 1.81, 31.47], [-8.31, 1.81, 29.14], [-0.61, -0.43, 29.16], [-0.62, -0.43, 26.9], [-8.31, 1.81, 26.9], [-8.31, 1.81, 24.66], [-0.61, -0.44, 24.65], [-0.58, -0.46, 22.42], [-8.31, 1.79, 22.35], [-8.3, 1.63, 20.09], [-0.55, -0.44, 20.22]], "relaxed_positions_A": [[-6.3, -0.64, 7.04], [-8.4, -3.73, 6.93], [-6.3, -2.94, 8.11], [-8.4, -1.55, 8.12], [-8.4, -3.81, 9.38], [-6.3, -0.81, 9.41], [-8.4, -1.53, 10.67], [-6.3, -2.95, 10.68], [-6.3, -0.68, 11.93], [-8.4, -3.68, 11.93], [-6.27, -2.96, 13.14], [-8.4, -1.52, 13.21], [-8.38, -3.82, 14.37], [-6.31, -0.86, 14.4], [-8.3, -1.6, 15.77], [-6.21, -3.03, 15.56], [-6.32, -0.53, 16.8], [-8.07, -3.96, 16.79], [-6.28, -2.85, 17.84], [-7.99, -0.92, 18.41], [-10.5, -5.13, 7.04], [-8.4, 0.77, 6.93], [-6.3, 1.55, 8.11], [-8.4, 2.94, 8.12], [-8.4, 0.68, 9.38], [-10.5, -5.3, 9.41], [-8.4, 2.96, 10.67], [-6.3, 1.54, 10.68], [-10.5, -5.17, 11.93], [-8.4, 0.81, 11.93], [-6.32, 1.55, 13.21], [-8.41, 2.99, 13.23], [-8.37, 0.72, 14.53], [-10.55, -5.22, 14.43], [-8.45, 3.08, 15.76], [-6.33, 1.72, 15.76], [-10.58, -4.93, 16.9], [-8.37, 1.12, 17.11], [-6.41, 1.93, 18.28], [-8.6, 3.36, 18.34], [-2.1, -0.64, 7.04], [-4.2, -3.73, 6.93], [-2.1, -2.94, 8.11], [-4.2, -1.55, 8.12], [-4.2, -3.81, 9.38], [-2.1, -0.81, 9.41], [-4.2, -1.53, 10.67], [-2.1, -2.95, 10.68], [-2.1, -0.68, 11.93], [-4.2, -3.68, 11.93], [-2.07, -2.96, 13.21], [-4.19, -1.56, 13.19], [-4.16, -3.85, 14.47], [-2.12, -0.82, 14.46], [-4.23, -1.6, 15.73], [-2.1, -2.97, 15.76], [-2.22, -0.75, 16.94], [-4.11, -3.82, 17.12], [-2.05, -3.0, 18.32], [-4.34, -1.58, 18.26], [-6.3, -5.13, 7.04], [-4.2, 0.77, 6.93], [-6.3, -7.43, 8.11], [-8.4, -6.05, 8.12], [-4.2, 0.68, 9.38], [-6.3, -5.3, 9.41], [-8.4, -6.03, 10.67], [-6.3, -7.45, 10.68], [-6.3, -5.17, 11.93], [-4.2, 0.81, 11.93], [-6.3, -7.45, 13.22], [-8.4, -6.03, 13.1], [-4.23, 0.64, 14.42], [-6.27, -5.33, 14.55], [-8.42, -6.06, 15.45], [-6.4, -7.43, 15.8], [-6.05, -5.43, 17.32], [-4.38, 0.72, 16.92], [-2.74, 1.2, 18.39], [-8.47, -6.09, 17.7], [-10.5, -0.64, 7.04], [-4.2, -8.22, 6.93], [-10.5, -2.94, 8.11], [-4.2, -6.05, 8.12], [-4.2, -8.3, 9.38], [-10.5, -0.81, 9.41], [-4.2, -6.03, 10.67], [-10.5, -2.95, 10.68], [-10.5, -0.68, 11.93], [-4.2, -8.17, 11.93], [-10.52, -2.93, 13.21], [-4.2, -6.02, 13.22], [-4.24, -8.24, 14.54], [-10.44, -0.78, 14.48], [-4.12, -6.01, 15.81], [-10.42, -2.88, 15.74], [-10.24, -0.65, 16.96], [-4.44, -8.09, 17.11], [-9.49, -2.96, 18.27], [-3.59, -6.23, 18.31], [-6.2, -4.96, 31.28], [-5.51, -7.2, 31.46], [-5.51, -7.2, 29.13], [-6.21, -4.96, 29.15], [-6.21, -4.96, 26.88], [-5.51, -7.2, 26.88], [-5.5, -7.19, 24.64], [-6.21, -4.96, 24.68], [-6.2, -4.92, 22.44], [-5.51, -7.2, 22.38], [-5.46, -7.13, 20.2], [-6.21, -4.95, 20.23], [-9.0, -3.46, 31.28], [-8.3, -5.71, 31.46], [-8.31, -5.71, 29.13], [-9.01, -3.46, 29.15], [-9.01, -3.46, 26.88], [-8.31, -5.7, 26.88], [-8.32, -5.69, 24.64], [-9.01, -3.45, 24.67], [-9.04, -3.48, 22.44], [-8.3, -5.72, 22.33], [-8.3, -5.69, 20.04], [-9.04, -3.48, 20.21], [-3.41, -6.46, 31.28], [-11.1, -4.21, 31.46], [-11.11, -4.21, 29.13], [-3.41, -6.46, 29.15], [-3.41, -6.45, 26.88], [-11.11, -4.21, 26.88], [-11.1, -4.23, 24.64], [-3.41, -6.46, 24.68], [-3.43, -6.42, 22.45], [-11.1, -4.22, 22.3], [-11.12, -4.22, 19.98], [-3.44, -6.44, 20.25], [-4.81, -1.96, 31.28], [-4.11, -4.21, 31.46], [-4.11, -4.21, 29.13], [-4.81, -1.96, 29.15], [-4.81, -1.96, 26.88], [-4.11, -4.21, 26.88], [-4.11, -4.2, 24.65], [-4.81, -1.96, 24.66], [-4.8, -1.96, 22.42], [-4.12, -4.19, 22.3], [-4.18, -4.09, 19.86], [-4.77, -1.92, 20.21], [-7.6, -0.46, 31.28], [-6.9, -2.71, 31.46], [-6.91, -2.71, 29.13], [-7.61, -0.46, 29.15], [-7.61, -0.46, 26.88], [-6.91, -2.71, 26.88], [-6.9, -2.72, 24.64], [-7.61, -0.47, 24.67], [-7.59, -0.48, 22.44], [-6.91, -2.71, 22.35], [-6.99, -2.72, 20.12], [-7.62, -0.53, 20.28], [-2.01, -3.46, 31.28], [-9.7, -1.21, 31.46], [-9.71, -1.21, 29.13], [-2.01, -3.46, 29.15], [-2.01, -3.46, 26.88], [-9.71, -1.21, 26.88], [-9.72, -1.21, 24.64], [-2.0, -3.46, 24.67], [-2.04, -3.45, 22.44], [-9.71, -1.22, 22.37], [-9.83, -1.17, 20.17], [-2.05, -3.47, 20.25], [-3.41, 1.03, 31.28], [-2.71, -1.21, 31.46], [-2.71, -1.21, 29.13], [-3.41, 1.03, 29.15], [-3.41, 1.03, 26.88], [-2.71, -1.21, 26.88], [-2.71, -1.23, 24.64], [-3.4, 1.03, 24.67], [-3.41, 1.05, 22.44], [-2.69, -1.2, 22.36], [-2.61, -1.14, 20.13], [-3.36, 1.02, 20.25], [-6.2, 2.53, 31.28], [-5.51, 0.28, 31.46], [-5.51, 0.29, 29.13], [-6.21, 2.53, 29.15], [-6.21, 2.53, 26.88], [-5.51, 0.29, 26.88], [-5.5, 0.29, 24.64], [-6.2, 2.52, 24.66], [-6.2, 2.5, 22.41], [-5.49, 0.26, 22.3], [-5.44, 0.22, 19.97], [-6.19, 2.46, 20.21], [-0.61, -0.46, 31.28], [-8.3, 1.78, 31.46], [-8.31, 1.78, 29.13], [-0.61, -0.46, 29.15], [-0.61, -0.46, 26.88], [-8.31, 1.78, 26.88], [-8.3, 1.78, 24.64], [-0.62, -0.46, 24.67], [-0.56, -0.5, 22.43], [-8.31, 1.76, 22.34], [-8.29, 1.61, 20.09], [-0.54, -0.49, 20.24]], "largest_force_eV_per_A": 0.033}, "run_times": ["structure search with the learned potential PET-MAD and D3 (208 atoms): 403 s on 16 vCPUs (AMD EPYC).", "r²SCAN+rVV10 relaxation of a slab in our DFT code, 7 runs (100 to 208 atoms): 155 to 1,026 s each on 16 vCPUs (AMD EPYC, Intel Xeon).", "r²SCAN+rVV10 single point of a slab in our DFT code, 3 runs (208 atoms): 531 to 575 s each on 60 vCPUs (AMD EPYC).", "r²SCAN+rVV10 single point of a slab in our DFT code, 4 runs (100 to 108 atoms): 147 to 740 s each on 16 vCPUs (AMD EPYC, Intel Xeon)."]}